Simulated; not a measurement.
{"formula": "Rb2CdBr2Cl2", "space_group": "I4/mmm", "property": "band gap", "method": {"name": "HSE06, without phonons or spin–orbit coupling, but for the values that name the coupling", "program": "dft"}, "notes": ["Coordinates of k are in the reciprocal axes of the conventional cell."], "values": {"band_gap_eV": 4.11, "gap_type": "indirect", "valence_top_at": "zone-boundary point k = (0.5, 0.5, 0)", "conduction_bottom_at": "Γ", "least_direct_gap_eV": 4.3, "least_direct_gap_at": "Γ", "band_gap_with_spin_orbit_eV": 4.01}, "structure": {"cell": {"a": 5.198, "c": 16.794}, "sites": [["Rb", "4e", 0, 0, 0.3649], ["Cd", "2a", 0, 0, 0], ["Br", "4e", 0, 0, 0.1631], ["Cl", "4c", 0, 0.5, 0]], "relaxed_in": "r²SCAN+rVV10", "starting_structure": "a calculated one, made by putting other elements into a structure from the Materials Project or the Crystallography Open Database and relaxing it with the learned potential PET-OMat"}, "ground_state": {"method": "r²SCAN+rVV10", "program": "dft", "energy_above_hull_meV_per_atom": 0, "band_gap_eV": 3.47, "magnetic_order": "none"}, "notes_on_the_results": {"notes": ["The gap with spin–orbit coupling is HSE06's, less the 0.10 eV that the coupling takes from the gap in r²SCAN on this structure."], "on_the_method": {"known_error": "In our tests on ten ionic halides to which it gave 4 to 6 eV, HSE06 was 1.1 to 2.6 eV narrower than the measured band gap."}}, "run_times": {"this_property": ["HSE06 single point with band energies (7 atoms, 32 k-points, bands at 3 k-points): 6 s on 16 vCPUs (AMD EPYC).", "r²SCAN single point, 2 runs (7 atoms): 3 s (36 k-points) and 8 s (147 k-points) on 4 vCPUs.", "r²SCAN single point with band energies, 3 runs (7 atoms, 36 k-points): from 7 s (bands at 15 k-points) to 10 s (bands at 50 k-points) on 4 vCPUs (Intel Xeon), summing to 25 s.", "r²SCAN+SOC single point with band energies (7 atoms, 36 k-points, with a search for the band edges over many further k-points): 13 s on 16 vCPUs (Intel Xeon).", "Together these used 7.5 vCPU-minutes.", "Of these, the runs added for a study of the band edges with spin–orbit coupling (methods run: r²SCAN, r²SCAN+SOC) used 5.9 vCPU-minutes.", "A calculation may also rest on runs that weren't added for it."]}}